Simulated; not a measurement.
{"formula": "LaP5", "space_group": "P2_1/m", "property": "band gap under pressure", "method": {"name": "r²SCAN, from cells of slightly less and more volume with the shape and atoms relaxed, at 0 K", "program": "dft", "known_error": "In our tests of r²SCAN on nine mostly stiff crystals without moments, the gap's dE/d ln V was on average 1.0 eV from the measured one and its dE/dP 7 meV per GPa, though a soft crystal's error per GPa can be many times that."}, "caution": "The crystal's structure or ground state is in some doubt; see the notes after the results.", "structure": {"cell": {"a": 5.575, "b": 9.707, "c": 10.023, "beta": 104.26}, "sites": [["La", "2e", 0.1183, 0.25, 0.473], ["La", "2e", 0.1465, 0.25, 0.9951], ["P", "2e", 0.5623, 0.25, 0.344], ["P", "2e", 0.588, 0.25, 0.8557], ["P", "4f", 0.0848, 0.5337, 0.842], ["P", "4f", 0.1293, 0.5409, 0.361], ["P", "4f", 0.444, 0.5846, 0.8089], ["P", "4f", 0.4719, 0.5933, 0.3095]], "relaxed_in": "r²SCAN", "starting_structure": "a calculated one from the Materials Project"}, "values": {"gap_slope_with_pressure_meV_per_GPa": null, "gap_slope_with_log_volume_eV": null, "least_direct_gap_slope_with_log_volume_eV": null, "hydrostatic_bulk_modulus_GPa": null}, "ground_state": {"method": "r²SCAN", "program": "dft", "energy_above_hull_meV_per_atom": 0, "band_gap_eV": 0.31, "magnetic_order": "none"}, "notes_on_the_results": {"notes": ["Under pressure the structure rearranges, with atoms moving by up to 0.08 Å, so the numbers that follow may be far off, and don't count as results. With 1% less and more volume (steps of 0.01 in ln V), and the shape and atoms relaxed, the pressure changes by +0.27 and −0.14 GPa, which is a bulk modulus of 20.8 GPa. Each 1% of volume changes a by −0.09%, b by 0.02% and c by 0.85%, and the angles too. The r²SCAN gap changes by −3 meV when squeezed and by −95 meV when stretched. Those make no single slope, as the bottom of the conduction bands moves to another k-point when stretched. The squeezed side alone gives a dE/d ln V of 0.25 eV and the stretched side −9.46, and neither counts as a result. The least direct gap changes by −3 meV when squeezed and by +6 meV when stretched, so its dE/d ln V is 0.41 eV and its dE/dP is −19.8 meV per GPa.", "The remaining notes are on the crystal's structure and ground state.", "In r²SCAN, a gap as narrow as this crystal's is often half the real one, or less."]}, "run_times": {"this_property": ["r²SCAN relaxation in a fixed cell, 9 runs (24 atoms, 72 k-points): from 25 s (4 steps) to 45 s (7 steps) on 16 vCPUs (AMD EPYC), summing to 5.5 min.", "r²SCAN single point with band energies, 3 runs (24 atoms, 54 k-points): from 19 s (bands at 73 k-points) to 23 s (bands at 72 k-points) on 16 vCPUs (AMD EPYC), summing to 64 s.", "Together these used 1.7 vCPU-hours."]}}